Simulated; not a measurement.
{"reaction": "TiI → Ti + I", "what": "Loss of I from titanium monoiodide as a radical, in the gas", "about": "Each species is calculated as one uncharged molecule in vacuum, in its lowest form found, whatever its form in a real solid, liquid or vapour. Molecules are chosen to fill series, and some have never been made.", "series": ["Loss of I from MI as a radical, in the gas", "Loss of X from TiX as a radical, in the gas", "Loss of I from TiIₙ as a radical, in the gas"], "method": {"program": "The DFT code, in Gaussian basis sets, with all electrons and scalar relativity (X2C).", "structures": "Shapes, conformers and spins were searched with the learned potential OrbMol-v2. The lowest few of each spin were then relaxed in PBE0-D3(BJ), which also gave the harmonic vibrations. That used x2c-TZVPPall on C and H, and the energies' basis on other atoms.", "energies": "Single points on those structures, each with a search for lower electronic states, in x2c-TZVPPall (quadruple zeta from K on) with added diffuse functions, and with no counterpoise correction. Open shells are unrestricted, and so is a singlet where that lowers it. Each species has the spin that is lowest in ωB97M-V, which is the main method. ωB97M(2) is a double hybrid. Its second-order term can fail badly for a partly filled d shell, above all in the first row.", "CCSD(T)": "On restricted Hartree–Fock orbitals, in x2c-TZVPPall, plus MP2's change on going to x2c-QZVPPall with added diffuse functions. Hf to Hg instead have cc-pwCVTZ-PP and cc-pwCVQZ-PP, with core potentials. The valence is correlated, with any shells just under it, and the rest is frozen. It isn't extrapolated to a complete basis.", "thermal_terms": "An ideal gas at 1 bar, of rigid rotors with PBE0-D3(BJ)'s unscaled harmonic vibrations. The entropy of modes under about 100 cm⁻¹ is damped by Grimme's formula. Only one conformer counts, so entropies and free energies of floppy molecules are rough. All the methods share these terms, and the spin–orbit shift.", "charges_and_bond_orders": "Intrinsic charges and spin populations come from the DFT code's own form of intrinsic atomic orbitals, and bond orders are Wiberg–Mayer indices in similar orbitals.", "spin_orbit_coupling": "Only degenerate radicals' first-order lowering is counted, from their PBE0 orbitals, or for a free atom from the DFT code's built-in PBE atom."}, "check_against_measurements": "On 30 measured transition metals' bond enthalpies (nearly all to F, Cl or methyl, and none of them to Zr or Hf), ωB97M-V is off by a mean of 18 kJ/mol (4.8%), and passes the marks that were set beforehand. Its changes between like molecules are 23% off, and 47 of the 49 clear ones have the right sign. The other methods' mean errors are PBE0-D3(BJ) 3.7%, r²SCAN-D4 6.2%, ωB97M(2) 5.3%, CCSD(T) 3.8% on 25. CCSD(T)'s leaves out 1 case with a free Cu atom or opposed spins, withheld by a rule made after this check showed that such values can be far off.", "check_of_the_search": "Of 139 random reactions that were searched again, with 2.5 times the effort and other random starts, 0 of 263 species and 2 of 32 saddles came out over 4 kJ/mol lower. The largest fall in a barrier was 41 kJ/mol (13%). The reaction enthalpies moved by a mean of 0.1 kJ/mol (0.04%). That leaves out 1 whose repeat hadn't ended.", "doubts": ["Some of these results are doubtful; see the notes after them."], "products_less_reactants": {"enthalpy_at_298_K_kJ_per_mol": {"ωB97M-V": 274.3, "PBE0-D3(BJ)": 322.5, "r²SCAN-D4": 351.0, "ωB97M(2)": 279.3, "CCSD(T)": 270.7}, "agreement": "The 5 values agree on its sign. They span 80 kJ/mol, or 29% of ωB97M-V's.", "its_parts_kJ_per_mol": {"ωB97M-V electronic energy": 304.6, "spin–orbit shift": -31.3, "PBE0-D3(BJ) zero-point energy": -1.5, "heating to 298 K": 2.5}, "PBE0-D3(BJ)_entropy_at_298_K_J_per_mol_K": 91, "ωB97M-V_Gibbs_energy_at_1_bar_kJ_per_mol": {"298 K": 247, "500 K": 228, "700 K": 209}, "D3(BJ)_dispersion's_part_of_PBE0's_value_kJ_per_mol": 4.6}, "the_broken_bond_in_PBE0-D3(BJ)": {"ligand": "I", "distances_Å": {"Ti–I": 2.622}, "bond_order": 0.87, "relaxed_force_constant_N_per_m": 132, "ligand's_intrinsic_charge_e": -0.52, "ligand's_Bader_charge_e": -0.67, "electronic_energy_to_part_the_unrelaxed_fragments_kJ_per_mol": 350, "their_relaxation_afterwards_kJ_per_mol": {"the rest": 0, "the ligand": 0}}, "ceilings_on_the_rate": {"method": "A rough ceiling, as no path was searched: the equilibrium constant, times the rate at which the two products would rejoin if every collision of hard spheres 5 Å across did so, and at most kT/h. A barrier to rejoining, a change of spin or the need to line up makes the real rate lower, perhaps by powers of ten. It's the forward rate alone, in the high-pressure limit, so a small molecule at a reactor's pressure can be far slower, and a surface far faster. The rates aren't checked against measurements, and an error of 10 kJ/mol changes one 8-fold at 300 °C. The methods share their entropies, whose error can be tenfold too, and isn't in the spread.", "200 °C": {"log10_of_the_rate_per_s": {"ωB97M-V": -15.7, "PBE0-D3(BJ)": -21.0, "r²SCAN-D4": -24.1, "ωB97M(2)": -16.2, "CCSD(T)": -15.3}, "spread_across_methods_in_powers_of_ten": 8.9, "in_ωB97M-V": {"set_by": "the products' parting", "ΔH_kJ_per_mol": 275, "log10_of_the_prefactor_of_exp(−ΔH/RT)_per_s": 14.7}}, "300 °C": {"log10_of_the_rate_per_s": {"ωB97M-V": -10.4, "PBE0-D3(BJ)": -14.8, "r²SCAN-D4": -17.4, "ωB97M(2)": -10.9, "CCSD(T)": -10.1}, "spread_across_methods_in_powers_of_ten": 7.3, "in_ωB97M-V": {"set_by": "the products' parting", "ΔH_kJ_per_mol": 275, "log10_of_the_prefactor_of_exp(−ΔH/RT)_per_s": 14.7}}, "400 °C": {"log10_of_the_rate_per_s": {"ωB97M-V": -6.7, "PBE0-D3(BJ)": -10.5, "r²SCAN-D4": -12.7, "ωB97M(2)": -7.1, "CCSD(T)": -6.4}, "spread_across_methods_in_powers_of_ten": 6.2, "in_ωB97M-V": {"set_by": "the products' parting", "ΔH_kJ_per_mol": 276, "log10_of_the_prefactor_of_exp(−ΔH/RT)_per_s": 14.7}}}, "species": [{"species": "TiI", "name": "titanium monoiodide", "formula": "ITi", "spin": "quartet", "⟨S²⟩_in_ωB97M-V": 3.755, "spins_tried": ["doublet", "quartet"], "electronic_energies_of_other_low_spins_over_this_one_kJ_per_mol": {"broken-symmetry doublet (a mixture of spins, with ⟨S²⟩ = 1.50 in ωB97M-V)": {"ωB97M-V": 33.7, "PBE0-D3(BJ)": 56.0, "r²SCAN-D4": 59.2, "ωB97M(2)": 33.1}}, "starts_relaxed": {"by the learned potential": 18, "by DFT, until clearly higher": 2}, "in_PBE0-D3(BJ)": {"bonds_to_the_centre": [{"ligand": "I", "count": 1, "distances_Å": {"Ti–I": 2.622}, "bond_order": 0.87, "relaxed_force_constant_N_per_m": 132, "ligand's_intrinsic_charge_e": -0.52}], "centre's_charge_e": {"intrinsic": 0.52, "Bader": 0.67}, "centre's_intrinsic_spin_population": 3.01, "dipole_moment_D": 4.57, "highest_filled_level_eV": -5.24, "orbital_gap_eV": 2.99, "zero_point_energy_kJ_per_mol": 1.5, "entropy_at_298_K_J_per_mol_K": 270, "strongest_harmonic_infrared_bands_[cm⁻¹,km/mol]": [[254, 21]], "atoms_Å": "Ti 0.000 0.000 0.000; I -1.702 -1.971 -0.309"}}, {"species": "Ti", "name": "titanium atom", "formula": "Ti", "spin": "triplet", "⟨S²⟩_in_ωB97M-V": 2.002, "spins_tried": ["singlet", "triplet", "quintet"], "electronic_energies_of_other_low_spins_over_this_one_kJ_per_mol": {"quintet": {"ωB97M-V": 51.4, "PBE0-D3(BJ)": 6.4, "r²SCAN-D4": -27.8, "ωB97M(2)": 74.5}, "broken-symmetry singlet (a mixture of spins, with ⟨S²⟩ = 1.00 in ωB97M-V)": {"ωB97M-V": 45.7, "PBE0-D3(BJ)": 48.2, "r²SCAN-D4": 43.3, "ωB97M(2)": 45.6}}, "in_PBE0-D3(BJ)": {"centre's_intrinsic_spin_population": 2.0, "dipole_moment_D": 0.0, "highest_filled_level_eV": -4.74, "orbital_gap_eV": 2.45, "zero_point_energy_kJ_per_mol": 0.0, "entropy_at_298_K_J_per_mol_K": 180, "atoms_Å": "Ti 0.000 0.000 0.000"}}, {"species": "I", "name": "iodine atom", "formula": "I", "smiles": "[I]", "spin": "doublet", "⟨S²⟩_in_ωB97M-V": 0.753}], "notes_on_the_results": {"doubts": ["The methods disagree on the spin of Ti: the quintet is lower in r²SCAN-D4. Every value is for the triplet."]}, "run_times": ["search over shapes, conformers and spins, with the learned potential OrbMol-v2 (2 atoms): 13 s on 4 vCPUs (AMD EPYC).", "PBE0-D3(BJ) relaxations and vibrations, in the DFT code, 3 runs (1 to 2 atoms): 6 to 298 s each on 4 vCPUs (AMD EPYC).", "single points in four functionals, with PBE0's charges and bond orders, in the DFT code, 6 runs (1 to 2 atoms): 7 to 230 s each on 4 vCPUs (AMD EPYC).", "PBE0 single points without and with spin–orbit coupling, in the DFT code, 3 runs (1 to 2 atoms): 4 to 54 s each on 4 vCPUs (AMD EPYC).", "CCSD(T) in a triple-zeta basis, and MP2 in a quadruple-zeta one, in the DFT code, 3 runs (1 to 2 atoms): 5 to 178 s each on 4 vCPUs (AMD EPYC).", "PBE0-D3(BJ) single points of the two unrelaxed fragments, in the DFT code (1 atoms): 13 s on 4 vCPUs (AMD EPYC)."]}